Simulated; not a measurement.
{"material": "amorphous SiO₂/largely crystalline HfO₂ with an oxide layer of 75% Sr and 25% Ga", "family": "dipole layers between amorphous silica and largely crystalline hafnia", "design": {"dopant": "Sr", "codopant": "Ga", "share": 25}, "added_cations_1e14_per_cm2": {"Ga": 1.81, "Sr": 5.44}, "method": "Learned potentials made this structure. NEP89 quenched the two films, and PET-MAD relaxed them, and then, with every mass set to 25 u, melted the middle of the stack at 5000 K, held it at 3200 K for 4.5 ps, cooled it to 1400 K in 9 ps and then to 100 K, and relaxed it. r²SCAN at 500 eV (PAW, Γ point, dipole correction) then relaxed it for up to 12 steps, towards 0.12 eV/Å. Atoms tagged 0 stayed where the potentials put them, and those tagged 2 moved as one body. The undoped stacks' and crystalline oxides' values were calculated beforehand in the DFT code, with the same PAW files. A threshold shift is the vacuum step of a blank, which is the same stack with a layer of HfO₂, less this stack's.", "check_against_measurements": "This method missed its check: for six elements, differences between mean shifts were 0.32 V off, where 0.25 was allowed and predicting no change gives 0.44. That supports a large change's direction, and not its size. The other quantities are unchecked. No measured shift was compared for Ga. Measured with Sr alone, in other stacks: the most negative of five caps of unknown dose (Kirsch et al., Applied Physics Letters, 2008), whose shifts were 0.25 to 0.6 V in size (Sivasubramani et al., VLSI Symposium 2007).", "limits": "There is no silicon channel, gate metal or fixed charge, and the layer was put at the interface by hand. The potentials have no explicit long-range electrostatics. PET-MAD's energies favour large dipoles more than r²SCAN's do, so it probably exaggerates differences between layers. The slab's free faces can set its gap. The melt's height is fixed by an assumed volume for each oxide, which the added thickness mostly repeats.", "note": "This is one small glass. Its step scatters from glass to glass by 0.6 to 1.2 V, depending on the layer, so only the mean of many is a prediction. A state's shares are as the DFT code divides it among the atoms, and another division would give other shares.", "zero_of_the_shifts": "The blank only adds HfO₂ to HfO₂, which should shift nothing, yet its vacuum step lies 0.26 ± 0.05 V from that of the stack with no layer, for an unknown cause. So the zero of these shifts is unsure by about that much, and those from the blank were mostly more negative than the measured ones.", "threshold_shift_of_all_cells_V": {"mean": -0.777, "standard_error": 0.074, "cells": 128, "mean_from_the_stack_with_no_layer": -0.512}, "r2SCAN": {"vacuum_step_hafnia_less_silica_eV": -1.739, "slab_gap_eV": 3.227, "highest_filled_state_shares": {"Si": 0.03, "O": 0.95, "Hf": 0.0, "Sr": 0.02, "Ga": 0.0}, "lowest_empty_state_shares": {"Si": 0.0, "O": 0.39, "Hf": 0.61, "Sr": 0.0, "Ga": 0.0}, "threshold_shift_V": -0.283, "largest_force_left_eV_per_angstrom": 0.065, "dopants": {"Ga": {"effective_coordination_number": 3.96, "oxygen_bond_angstrom": 1.832, "share_of_its_oxygens_on_Si": 0.5, "share_of_its_oxygens_on_Hf": 0.62}, "Sr": {"effective_coordination_number": 5.17, "oxygen_bond_angstrom": 2.514, "share_of_its_oxygens_on_Si": 0.68, "share_of_its_oxygens_on_Hf": 0.39}}, "Si_O_Si_bridges": 41, "oxygens_on_one_Si": 14, "O_O_bonds": 0}, "structure_from_the_learned_potentials": {"cell_angstrom": [10.5, 10.5, 29.0], "elements": "Si O Si O Si O Si Si O O O Si O Si O O O Si O O O O Si O Si O O O O Si O O O O O O Si Si Si Si Si O O O O O Si O O O O O O O O O Si O O O Si Si O O O Si O Si O O Si Si O O Hf Hf O O Hf O Hf O O O O Hf Hf O Hf O Hf O O Hf O O O O O Hf O Hf O O O O Hf O O O O Hf O O Hf O O Hf Hf O O Hf O Hf Hf O Hf O O O Hf O O O Hf O O O O O O Hf Hf O Sr Ga O O Sr Sr Sr Sr O O O Ga O O O O Sr", "tags": "01010000111111011111110110011001001011101000011110000010000101001101001012122112212112211222111221112121111122121111221112221212122122122212122211111111111111111", "positions_angstrom": [[3.743, 9.258, 7.373], [2.822, 4.659, 10.953], [0.996, 9.025, 6.531], [3.021, 1.055, 12.051], [5.669, 6.847, 7.539], [3.729, 0.395, 7.586], [1.188, 6.043, 6.212], [9.689, 3.949, 5.98], [9.463, 9.332, 12.672], [3.331, 1.172, 15.252], [6.71, 3.2, 11.949], [8.695, 0.952, 9.382], [8.754, 4.48, 12.666], [1.322, 4.156, 11.136], [6.398, 7.084, 8.964], [10.136, 3.506, 14.794], [5.267, 0.064, 13.833], [7.231, 4.713, 12.257], [0.22, 4.707, 10.069], [8.666, 10.012, 10.18], [6.481, 4.489, 16.218], [9.788, 9.905, 17.824], [3.985, 4.706, 6.333], [8.357, 1.28, 13.131], [9.347, 9.466, 16.299], [5.349, 4.508, 5.408], [6.988, 3.467, 7.241], [8.641, 1.974, 10.659], [9.575, 0.094, 15.077], [10.188, 5.199, 8.646], [9.614, 4.097, 7.608], [0.569, 0.752, 12.822], [8.946, 6.193, 8.931], [3.477, 3.138, 6.572], [0.85, 4.543, 12.664], [4.702, 2.614, 8.653], [5.637, 9.984, 12.339], [8.39, 9.048, 11.473], [1.561, 1.065, 11.452], [4.295, 1.884, 7.269], [7.508, 1.8, 11.81], [2.595, 9.152, 6.224], [4.532, 5.652, 7.584], [8.241, 4.316, 5.275], [0.747, 9.041, 8.142], [1.175, 2.534, 10.917], [4.862, 1.337, 14.817], [8.382, 7.572, 10.898], [1.559, 7.886, 10.598], [8.18, 1.117, 6.237], [0.695, 7.567, 5.865], [9.844, 1.242, 8.246], [0.072, 10.287, 6.043], [0.232, 5.026, 5.394], [1.409, 10.483, 10.23], [2.716, 5.594, 5.808], [6.854, 4.629, 6.09], [5.634, 1.477, 6.457], [7.288, 1.22, 8.648], [6.212, 0.832, 11.506], [9.772, 1.103, 6.595], [9.635, 0.266, 13.42], [5.046, 8.304, 7.036], [3.22, 8.6, 8.766], [7.007, 5.448, 10.827], [7.694, 6.565, 9.852], [6.85, 6.189, 6.6], [1.67, 9.006, 9.502], [0.929, 5.877, 7.823], [10.278, 2.436, 5.797], [10.055, 4.603, 13.638], [7.044, 1.832, 7.152], [3.757, 5.101, 15.188], [3.177, 3.12, 21.712], [6.203, 8.716, 17.691], [1.928, 6.612, 23.298], [6.031, 4.867, 23.722], [7.1, 4.909, 19.725], [5.505, 1.351, 18.061], [0.782, 4.863, 23.725], [1.929, 3.114, 23.298], [4.606, 1.35, 20.029], [8.426, 3.114, 21.713], [7.146, 0.134, 18.274], [9.417, 3.496, 17.835], [9.84, 8.362, 22.194], [7.178, 3.115, 23.299], [7.825, 8.914, 16.319], [3.098, 2.922, 19.544], [0.784, 8.363, 23.719], [4.591, 8.366, 22.194], [5.705, 10.116, 21.909], [4.353, 3.066, 17.92], [5.757, 4.726, 18.188], [2.183, 1.212, 19.189], [0.784, 1.365, 23.721], [8.425, 6.618, 21.712], [9.275, 1.404, 20.041], [6.369, 5.364, 13.464], [3.506, 6.897, 16.139], [3.224, 4.868, 23.671], [8.137, 6.688, 19.544], [0.454, 6.611, 21.909], [1.284, 6.357, 19.309], [4.334, 8.272, 20.044], [1.632, 8.978, 19.756], [8.574, 10.055, 19.574], [9.468, 6.674, 18.006], [0.456, 3.115, 21.908], [3.175, 10.114, 21.711], [9.636, 8.322, 20.031], [9.841, 4.863, 22.195], [1.767, 3.76, 18.388], [6.875, 2.803, 18.402], [3.219, 10.08, 19.587], [1.185, 5.656, 16.466], [8.475, 1.368, 23.67], [1.927, 10.113, 23.296], [0.599, 8.095, 18.365], [4.601, 9.995, 18.006], [2.52, 7.913, 17.628], [9.841, 1.365, 22.195], [6.033, 1.365, 23.724], [7.177, 6.615, 23.297], [8.444, 3.247, 19.585], [3.226, 8.365, 23.669], [3.24, 6.668, 19.512], [3.225, 1.366, 23.664], [7.165, 8.498, 19.542], [8.472, 4.866, 23.667], [4.591, 4.866, 22.195], [9.649, 4.878, 20.055], [8.476, 8.365, 23.671], [8.425, 10.116, 21.713], [0.246, 4.975, 18.176], [5.705, 3.115, 21.91], [3.176, 6.615, 21.712], [6.034, 8.368, 23.721], [6.711, 6.666, 17.946], [0.452, 10.114, 21.909], [4.231, 4.844, 20.046], [4.593, 1.365, 22.193], [7.179, 10.115, 23.3], [5.704, 6.617, 21.907], [2.143, 3.297, 15.835], [5.342, 4.386, 14.738], [5.211, 7.881, 16.065], [7.019, 9.136, 12.328], [2.784, 9.767, 13.682], [3.69, 6.954, 10.686], [8.195, 2.524, 15.997], [7.568, 6.612, 15.479], [10.474, 8.319, 16.111], [2.278, 7.593, 14.649], [5.916, 1.308, 16.068], [0.701, 6.88, 15.175], [4.452, 9.042, 11.886], [9.832, 6.124, 14.258], [5.139, 2.731, 14.028], [4.133, 5.92, 17.843], [4.373, 2.708, 10.87]]}, "structure_after_r2SCAN": {"cell_angstrom": [10.5, 10.5, 29.0], "elements": "Si O Si O Si O Si Si O O O Si O Si O O O Si O O O O Si O Si O O O O Si O O O O O O Si Si Si Si Si O O O O O Si O O O O O O O O O Si O O O Si Si O O O Si O Si O O Si Si O O Hf Hf O O Hf O Hf O O O O Hf Hf O Hf O Hf O O Hf O O O O O Hf O Hf O O O O Hf O O O O Hf O O Hf O O Hf Hf O O Hf O Hf Hf O Hf O O O Hf O O O Hf O O O O O O Hf Hf O Sr Ga O O Sr Sr Sr Sr O O O Ga O O O O Sr", "tags": "01010000111111011111110110011001001011101000011110000010000101001101001012122112212112211222111221112121111122121111221112221212122122122212122211111111111111111", "positions_angstrom": [[3.743, 9.258, 7.373], [2.98, 4.716, 10.72], [0.996, 9.025, 6.531], [3.171, 1.158, 11.924], [5.669, 6.847, 7.539], [3.729, 0.395, 7.586], [1.188, 6.043, 6.212], [9.689, 3.949, 5.98], [9.637, 9.339, 12.52], [3.521, 1.164, 15.213], [6.941, 3.187, 12.036], [8.703, 0.91, 9.346], [9.04, 4.612, 12.341], [1.505, 4.181, 10.947], [6.398, 7.084, 8.964], [10.284, 3.597, 14.532], [5.363, 0.129, 13.702], [7.469, 4.719, 12.122], [0.278, 4.746, 10.051], [8.673, 9.946, 10.093], [6.828, 4.5, 15.976], [10.293, 9.932, 17.513], [3.985, 4.706, 6.333], [8.517, 1.257, 13.073], [9.788, 9.474, 16.022], [5.349, 4.508, 5.408], [6.988, 3.467, 7.241], [8.767, 1.933, 10.611], [9.94, 0.163, 14.872], [10.188, 5.199, 8.646], [9.614, 4.097, 7.608], [0.717, 0.839, 12.607], [8.946, 6.193, 8.931], [3.477, 3.138, 6.572], [1.16, 4.504, 12.527], [4.702, 2.614, 8.653], [5.768, 10.025, 12.244], [8.469, 9.018, 11.421], [1.733, 1.136, 11.268], [4.295, 1.884, 7.269], [7.658, 1.777, 11.774], [2.595, 9.152, 6.224], [4.532, 5.652, 7.584], [8.241, 4.316, 5.275], [0.747, 9.041, 8.142], [1.362, 2.578, 10.676], [5.006, 1.405, 14.671], [8.321, 7.512, 10.937], [1.548, 7.928, 10.61], [8.18, 1.117, 6.237], [0.695, 7.567, 5.865], [9.844, 1.242, 8.246], [0.072, 10.287, 6.043], [0.232, 5.026, 5.394], [1.539, 10.515, 10.12], [2.716, 5.594, 5.808], [6.854, 4.629, 6.09], [5.634, 1.477, 6.457], [7.288, 1.22, 8.648], [6.354, 0.862, 11.417], [9.772, 1.103, 6.595], [9.839, 0.286, 13.232], [5.046, 8.304, 7.036], [3.22, 8.6, 8.766], [7.042, 5.324, 10.683], [7.685, 6.543, 9.82], [6.85, 6.189, 6.6], [1.698, 9.005, 9.478], [0.929, 5.877, 7.823], [10.278, 2.436, 5.797], [10.291, 4.691, 13.38], [7.044, 1.832, 7.152], [4.102, 5.228, 14.873], [3.714, 3.188, 21.341], [6.63, 8.76, 17.445], [2.466, 6.68, 22.928], [6.569, 4.935, 23.351], [7.593, 4.969, 19.434], [5.956, 1.427, 17.774], [1.319, 4.931, 23.354], [2.466, 3.182, 22.928], [5.059, 1.399, 19.682], [8.964, 3.182, 21.342], [7.608, 0.202, 17.934], [9.835, 3.541, 17.472], [10.378, 8.43, 21.823], [7.716, 3.183, 22.928], [8.281, 8.913, 16.08], [3.502, 2.964, 19.18], [1.321, 8.431, 23.348], [5.128, 8.434, 21.823], [6.243, 10.184, 21.538], [4.795, 3.133, 17.638], [6.161, 4.803, 17.96], [2.595, 1.221, 18.967], [1.321, 1.433, 23.35], [8.963, 6.686, 21.341], [9.772, 1.472, 19.677], [6.685, 5.414, 13.338], [3.967, 7.018, 15.787], [3.762, 4.936, 23.3], [8.638, 6.729, 19.202], [0.992, 6.679, 21.538], [1.776, 6.34, 18.861], [4.943, 8.349, 19.643], [2.301, 8.741, 19.492], [9.073, 10.126, 19.214], [9.943, 6.729, 17.643], [0.994, 3.183, 21.537], [3.712, 10.182, 21.34], [10.184, 8.404, 19.677], [10.378, 4.931, 21.824], [2.189, 3.727, 17.962], [7.318, 2.864, 18.129], [3.688, 10.112, 19.236], [1.564, 5.682, 16.056], [9.013, 1.436, 23.299], [2.465, 10.181, 22.925], [1.068, 8.102, 18.033], [5.048, 10.077, 17.659], [2.926, 8.065, 17.185], [10.379, 1.433, 21.824], [6.57, 1.433, 23.353], [7.714, 6.683, 22.926], [8.925, 3.312, 19.239], [3.763, 8.433, 23.298], [3.689, 6.809, 19.181], [3.762, 1.434, 23.293], [7.712, 8.556, 19.22], [9.01, 4.934, 23.296], [5.128, 4.934, 21.824], [10.157, 4.935, 19.68], [9.014, 8.433, 23.3], [8.962, 10.184, 21.342], [0.705, 4.984, 17.764], [6.242, 3.183, 21.539], [3.713, 6.683, 21.341], [6.571, 8.436, 23.35], [7.16, 6.704, 17.672], [0.99, 10.182, 21.538], [4.715, 4.931, 19.682], [5.13, 1.433, 21.822], [7.716, 10.183, 22.929], [6.242, 6.685, 21.536], [2.458, 3.408, 15.256], [5.652, 4.399, 14.563], [5.696, 7.946, 15.764], [7.163, 9.208, 12.352], [2.897, 9.897, 13.574], [3.697, 7.029, 10.785], [8.539, 2.504, 15.746], [7.947, 6.632, 15.233], [10.945, 8.386, 15.735], [2.708, 7.598, 14.232], [6.214, 1.461, 15.76], [1.118, 6.931, 14.787], [4.589, 9.104, 11.756], [10.165, 6.228, 13.948], [5.037, 2.825, 13.863], [4.569, 6.056, 17.507], [4.574, 2.831, 10.862]]}, "run_times": ["melt and quench of 2 cells with the learned potential PET-MAD, 64 runs (161 atoms): 2,079 to 7,228 s each on 4 vCPUs (AMD EPYC, Intel Xeon).", "r²SCAN relaxation, 128 runs (161 atoms): 100 to 903 s each on 16 vCPUs (AMD EPYC, Intel Xeon).", "HSE06 single point, 4 runs (161 atoms): 386 to 603 s each on 16 vCPUs (AMD EPYC)."]}